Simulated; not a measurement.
{"formula": "C2H5ClZn", "space_group": "Pbca", "property": "refractive index and optical absorption", "method": {"name": "r²SCAN+rVV10 by independent particles, moved to HSE06's gap, without excitons, local fields, phonons or spin–orbit coupling", "program": "dft", "known_error": "In our tests on 54 crystals with direct gaps over 1.2 eV, it missed the refractive index measured below the gap by 3% on average, while Abbe numbers were about a quarter too high, and absorption near the edge was often only half the measured."}, "notes": ["Local fields would lower the index and the absorption most for light polarised perpendicular to its layers. In our tests on four layered semiconductors, that index less the one within the layers was 0.2 to 0.6 too high, so a large birefringence may be half the real one, and a small one many times too small or of the wrong sign.", "The onsets rest on HSE06's gap, which is too narrow in such halides, and leave out excitons, which lower a real edge and so take back part of that error. In our tests on five, that gap lay from 1.5 eV under the measured edge of absorption to 0.3 above it.", "The remaining notes are on the crystal's structure and ground state.", "The gap in r²SCAN+rVV10 is typically 20 to 30% too narrow, by our tests."], "structure": {"cell": {"a": 5.883, "b": 21.255, "c": 6.166}, "sites": [["Zn", "8c", 0.183, 0.1899, 0.0163], ["C", "8c", 0.1102, 0.1036, 0.9398], ["C", "8c", 0.248, 0.5556, 0.0642], ["H", "8c", 0.071, 0.5977, 0.5261], ["H", "8c", 0.0685, 0.5583, 0.0201], ["H", "8c", 0.1311, 0.0977, 0.7649], ["H", "8c", 0.1962, 0.0074, 0.0316], ["H", "8c", 0.2407, 0.0625, 0.2394], ["Cl", "8c", 0.1019, 0.2071, 0.4211]], "relaxed_in": "r²SCAN+rVV10", "starting_structure": "a measured one from the Crystallography Open Database"}, "values": {"refractive_index_at_long_wavelengths": 1.76, "electronic_permittivity": 3.1, "refractive_index_at_589_nm": 1.79, "refractive_index_at_589_nm_by_polarisation": {"along a": 1.76, "along b": 1.87, "along c": 1.74}, "birefringence_at_long_wavelengths": 0.111, "birefringence_at_589_nm": 0.128, "abbe_number": 33, "onset_of_direct_absorption_at_1_per_μm_eV": 4.87, "onset_above_band_gap_eV": 0.09, "onset_of_direct_absorption_at_10_per_μm_eV": 5.23, "direct_absorption_at_589_nm_per_μm": 0, "efficiency_of_an_ideal_solar_cell_0.5_μm_thick_by_direct_absorption_percent": 0.0}, "ground_state": {"method": "r²SCAN+rVV10", "program": "dft", "energy_above_hull_meV_per_atom": 103, "magnetic_order": "none"}, "notes_on_the_results": {"notes": ["Every transition is moved up by 0.79 eV, which makes the least direct gap 4.83 eV, as in HSE06. The band gap in HSE06 is 4.78 eV, and without phonons nothing is absorbed between the two.", "The transition across r²SCAN+rVV10's least direct gap, at Γ, is weak: its Kane energy 2|p|²/m is 0.26 eV, as a mean over polarisations (0.00 along a, 0.00 along b and 0.78 along c). The first transition at that point whose mean Kane energy is 1 eV or more lies 0.05 eV higher.", "Some polarisation reaches 1 per μm at 4.85 eV, and at 5.22 eV all of them do, a spread of 0.37 eV. By axis, it is first reached at 5.22 eV along a, 4.86 eV along b and 4.85 eV along c.", "Up to 12 eV, the mean ε₂, smoothed by 0.1 eV, has peaks of 3.0 at 6.1 eV, 2.1 at 7.2 eV, 3.6 at 8.4 eV and 3.4 at 9.5 eV.", "The remaining notes are on the crystal's structure and ground state.", "Its volume ends 7% smaller than in the measured structure from which it began. The calculation leaves out thermal and zero-point expansion."]}, "run_times": {"this_property": ["HSE06 single point with band energies (72 atoms, 12 k-points, bands at 6 k-points): 39 s on 32 vCPUs (AMD EPYC).", "r²SCAN+rVV10 single point with independent-particle optics (72 atoms, 24 k-points, 12-point k-mesh for the optics, 309 bands, k·p interpolation between the k-points): 51 s on 16 vCPUs (AMD EPYC).", "r²SCAN+rVV10 single point with independent-particle optics (72 atoms, 24 k-points, 1 k-point for the optics, 111 empty bands): 30 s on 16 vCPUs (AMD EPYC).", "Together these used 42 vCPU-minutes."]}}